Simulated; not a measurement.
{"material": "amorphous SiO₂/largely crystalline HfO₂ with an oxide layer of Ho", "family": "dipole layers between amorphous silica and largely crystalline hafnia", "design": {"dopant": "Ho", "codopant": null, "share": 50}, "added_cations_1e14_per_cm2": {"Ho": 7.26}, "method": "Learned potentials made this structure. NEP89 quenched the two films, and PET-MAD relaxed them, and then, with every mass set to 25 u, melted the middle of the stack at 5000 K, held it at 3200 K for 4.5 ps, cooled it to 1400 K in 9 ps and then to 100 K, and relaxed it. r²SCAN in our DFT code at 500 eV (PAW, Γ point, dipole correction) then relaxed it for up to 12 steps, towards 0.12 eV/Å. Atoms tagged 0 stayed where the potentials put them, and those tagged 2 moved as one body. The undoped stacks' and crystalline oxides' values were calculated beforehand in our DFT code, with the same PAW files. A threshold shift is the vacuum step of a blank, which is the same stack with a layer of HfO₂, less this stack's. The learned potential is poor for open 4f shells, so it melted Y in place of Ho, and only the DFT relaxation tells the two apart. There Ho is trivalent, with its 4f electrons held in the core, so their levels are left out of the gap.", "check_against_measurements": "This method missed its check: for six elements, differences between mean shifts were 0.32 V off, where 0.25 was allowed and predicting no change gives 0.44. That supports a large change's direction, and not its size. The other quantities are unchecked. No measured shift was compared for Ho.", "limits": "There is no silicon channel, gate metal or fixed charge, and the layer was put at the interface by hand. The potentials have no explicit long-range electrostatics. PET-MAD's energies favour large dipoles more than r²SCAN's do, so it probably exaggerates differences between layers. The slab's free faces can set its gap. The melt's height is fixed by an assumed volume for each oxide, which the added thickness mostly repeats.", "note": "This is one small glass. Its step scatters from glass to glass by 0.6 to 1.2 V, depending on the layer, so only the mean of many is a prediction. A state's shares are as our DFT code divides it among the atoms, and another division would give other shares.", "caution": "Some of these results are doubtful; see the notes after them.", "zero_of_the_shifts": "The blank only adds HfO₂ to HfO₂, which should shift nothing, yet its vacuum step lies 0.26 ± 0.05 V from that of the stack with no layer, for an unknown cause. So the zero of these shifts is unsure by about that much, and those from the blank were mostly more negative than the measured ones.", "threshold_shift_of_all_cells_V": {"mean": -0.288, "standard_error": 0.065, "cells": 128, "mean_from_the_stack_with_no_layer": -0.023}, "r2SCAN": {"vacuum_step_hafnia_less_silica_eV": -1.393, "slab_gap_eV": 4.224, "highest_filled_state_shares": {"Si": 0.0, "O": 0.93, "Hf": 0.05, "Ho": 0.02}, "lowest_empty_state_shares": {"Si": 0.0, "O": 0.4, "Hf": 0.6, "Ho": 0.0}, "threshold_shift_V": -0.385, "largest_force_left_eV_per_angstrom": 0.298, "dopants": {"Ho": {"effective_coordination_number": 4.95, "oxygen_bond_angstrom": 2.237, "share_of_its_oxygens_on_Si": 0.57, "share_of_its_oxygens_on_Hf": 0.5}}, "Si_O_Si_bridges": 41, "oxygens_on_one_Si": 14, "O_O_bonds": 0}, "structure_from_the_learned_potentials": {"cell_angstrom": [10.5, 10.5, 29.0], "elements": "Si O O Si O O O O O O O O O O Si O O O O Si O Si O Si O O O Si O O Si O Si Si O O O O O Si O O Si Si Si Si Si O O O O O O Si Si O O O Si Si Si Si O O O O O O Si Si O O O O O Hf O O Hf Hf O O O Hf Hf O Hf O Hf O O Hf O O O O O O O O O O Hf Hf O Hf O Hf Hf Hf O O Hf O O O O O O O O Hf O O O O O O Hf O O Hf O Hf Hf O Hf O Hf Hf Hf O O O O Ho O O Ho Ho O O O O O O O Ho Ho Ho O O Ho Ho", "tags": "01100000110010110111111101010010011001101110101111100110110000110000011012222112121222122211122222122121112111112111221112112121122211112221212211111111111111111111", "positions_angstrom": [[5.218, 5.362, 7.942], [10.04, 4.741, 12.008], [10.338, 1.871, 9.143], [4.324, 3.213, 6.053], [1.137, 1.319, 5.868], [6.629, 0.207, 6.071], [0.399, 10.289, 8.023], [4.559, 6.758, 7.383], [2.186, 4.657, 11.794], [6.816, 10.238, 12.34], [2.836, 3.386, 5.411], [2.194, 7.564, 6.598], [0.727, 8.841, 10.208], [7.838, 1.337, 8.188], [1.514, 2.002, 9.106], [8.658, 6.362, 9.775], [4.456, 1.588, 6.181], [8.823, 9.012, 9.377], [1.066, 6.919, 11.832], [7.4, 1.181, 12.223], [5.457, 5.548, 9.526], [3.86, 10.294, 9.189], [6.805, 7.518, 13.815], [8.784, 1.304, 14.774], [0.028, 6.51, 5.45], [8.755, 1.479, 13.132], [10.154, 7.907, 7.604], [0.354, 8.354, 11.756], [5.563, 3.87, 5.176], [4.366, 4.037, 7.475], [0.992, 2.464, 14.928], [4.326, 9.26, 6.23], [7.028, 4.199, 5.878], [9.514, 5.169, 9.09], [9.193, 8.09, 11.765], [3.38, 8.829, 8.595], [7.637, 2.713, 6.087], [4.196, 10.213, 10.726], [10.434, 1.15, 15.026], [1.472, 2.885, 6.147], [3.568, 2.538, 12.616], [6.71, 7.816, 10.531], [6.67, 5.948, 13.505], [0.607, 7.782, 6.28], [0.829, 5.402, 11.349], [0.201, 0.11, 6.401], [8.32, 7.846, 10.385], [6.616, 5.575, 11.847], [0.314, 3.592, 15.894], [6.486, 2.453, 12.675], [4.492, 7.144, 11.587], [1.792, 2.91, 7.739], [9.182, 0.542, 6.09], [5.699, 6.517, 10.812], [8.754, 2.089, 9.323], [9.522, 5.233, 7.5], [8.656, 3.775, 9.5], [2.62, 0.832, 8.901], [10.381, 8.952, 8.836], [7.81, 1.194, 6.586], [5.103, 0.162, 6.623], [3.623, 8.076, 7.169], [1.728, 2.475, 10.639], [8.078, 1.704, 10.764], [5.194, 0.178, 8.23], [0.514, 9.245, 5.566], [6.644, 5.122, 7.173], [0.252, 3.848, 5.674], [9.777, 5.136, 5.912], [2.168, 3.06, 12.099], [3.787, 4.078, 15.83], [8.309, 4.967, 5.191], [2.126, 9.812, 17.998], [5.496, 8.391, 21.999], [5.497, 5.672, 21.814], [1.999, 6.926, 23.396], [1.998, 5.673, 21.814], [5.208, 1.69, 16.414], [7.482, 8.482, 18.464], [5.494, 1.671, 23.388], [9.52, 6.578, 15.564], [3.744, 0.378, 23.752], [3.672, 9.682, 20.16], [7.245, 9.509, 22.285], [0.246, 4.264, 22.302], [1.993, 3.146, 22.006], [3.574, 8.408, 18.406], [7.243, 2.818, 23.822], [8.993, 1.671, 23.39], [8.996, 3.149, 22.009], [7.076, 4.87, 16.469], [3.508, 2.755, 17.293], [5.484, 9.564, 18.217], [7.245, 8.073, 23.818], [1.989, 0.422, 21.801], [9.0, 5.677, 21.82], [8.993, 0.424, 21.801], [1.998, 8.393, 21.998], [9.32, 7.458, 18.852], [0.244, 2.818, 23.823], [5.494, 0.42, 21.8], [5.15, 4.065, 18.09], [3.746, 4.261, 22.295], [1.982, 0.686, 19.578], [0.319, 9.843, 19.976], [5.488, 5.216, 19.701], [3.748, 8.074, 23.817], [2.194, 5.601, 19.627], [8.83, 5.65, 19.573], [0.283, 3.239, 18.326], [6.898, 6.65, 19.129], [3.708, 4.389, 20.292], [5.497, 6.925, 23.397], [7.174, 8.313, 16.519], [4.079, 6.65, 19.248], [3.91, 1.614, 19.153], [7.243, 0.376, 23.757], [3.749, 5.629, 23.769], [4.221, 7.881, 16.619], [8.974, 9.89, 18.139], [9.126, 2.098, 18.061], [3.747, 9.509, 22.281], [7.318, 4.364, 20.165], [1.687, 7.351, 18.696], [7.247, 5.63, 23.775], [7.9, 0.019, 15.188], [8.997, 8.396, 22.007], [7.263, 9.672, 20.175], [8.994, 0.788, 19.599], [5.496, 3.145, 22.003], [0.254, 5.63, 23.778], [1.993, 1.671, 23.389], [0.748, 9.259, 13.018], [5.448, 0.449, 19.723], [8.948, 4.784, 15.734], [0.242, 4.729, 20.032], [0.248, 9.511, 22.283], [0.241, 0.376, 23.758], [8.999, 6.928, 23.403], [0.271, 8.769, 18.082], [7.246, 4.263, 22.3], [0.298, 8.982, 16.102], [3.744, 2.819, 23.818], [0.251, 8.074, 23.816], [1.72, 1.86, 17.886], [4.954, 9.133, 12.346], [2.134, 4.336, 18.129], [0.29, 1.918, 19.951], [4.823, 2.967, 14.189], [5.078, 5.751, 16.297], [2.407, 1.772, 15.388], [7.981, 5.028, 13.852], [4.026, 9.749, 14.346], [8.208, 2.648, 15.46], [9.296, 4.706, 17.881], [1.08, 2.79, 13.329], [7.008, 1.598, 19.341], [1.776, 10.01, 14.831], [8.726, 8.378, 14.889], [5.579, 9.804, 15.907], [0.514, 5.262, 9.708], [5.38, 5.238, 14.161], [7.044, 2.816, 17.424], [8.179, 3.891, 11.936]]}, "structure_after_r2SCAN": {"cell_angstrom": [10.5, 10.5, 29.0], "elements": "Si O O Si O O O O O O O O O O Si O O O O Si O Si O Si O O O Si O O Si O Si Si O O O O O Si O O Si Si Si Si Si O O O O O O Si Si O O O Si Si Si Si O O O O O O Si Si O O O O O Hf O O Hf Hf O O O Hf Hf O Hf O Hf O O Hf O O O O O O O O O O Hf Hf O Hf O Hf Hf Hf O O Hf O O O O O O O O Hf O O O O O O Hf O O Hf O Hf Hf O Hf O Hf Hf Hf O O O O Ho O O Ho Ho O O O O O O O Ho Ho Ho O O Ho Ho", "tags": "01100000110010110111111101010010011001101110101111100110110000110000011012222112121222122211122222122121112111112111221112112121122211112221212211111111111111111111", "positions_angstrom": [[5.218, 5.362, 7.942], [10.142, 4.342, 11.999], [10.375, 1.89, 9.111], [4.324, 3.213, 6.053], [1.137, 1.319, 5.868], [6.629, 0.207, 6.071], [0.399, 10.289, 8.023], [4.559, 6.758, 7.383], [2.284, 4.541, 11.72], [6.773, 10.26, 12.177], [2.836, 3.386, 5.411], [2.194, 7.564, 6.598], [0.74, 8.725, 10.186], [7.838, 1.337, 8.188], [1.55, 1.96, 9.047], [8.697, 6.296, 9.833], [4.456, 1.588, 6.181], [8.83, 8.983, 9.403], [0.934, 6.677, 11.785], [7.661, 1.042, 12.168], [5.485, 5.479, 9.512], [3.844, 10.302, 9.151], [6.639, 7.498, 13.719], [9.196, 0.712, 14.542], [0.028, 6.51, 5.45], [9.09, 0.824, 12.915], [10.154, 7.907, 7.604], [0.387, 8.175, 11.71], [5.563, 3.87, 5.176], [4.366, 4.037, 7.475], [1.357, 2.022, 14.702], [4.326, 9.26, 6.23], [7.028, 4.199, 5.878], [9.526, 5.12, 9.074], [9.201, 8.009, 11.784], [3.38, 8.829, 8.595], [7.637, 2.713, 6.087], [4.1, 10.27, 10.7], [10.857, 0.671, 14.774], [1.472, 2.885, 6.147], [3.913, 2.533, 12.351], [6.712, 7.771, 10.504], [6.688, 5.904, 13.454], [0.607, 7.782, 6.28], [0.848, 5.144, 11.323], [0.201, 0.11, 6.401], [8.329, 7.801, 10.397], [6.588, 5.561, 11.799], [0.657, 3.074, 15.718], [6.972, 2.399, 12.792], [4.421, 7.109, 11.445], [1.792, 2.91, 7.739], [9.182, 0.542, 6.09], [5.671, 6.48, 10.766], [8.796, 2.082, 9.28], [9.522, 5.233, 7.5], [8.623, 3.757, 9.434], [2.618, 0.788, 8.736], [10.381, 8.952, 8.836], [7.81, 1.194, 6.586], [5.103, 0.162, 6.623], [3.623, 8.076, 7.169], [1.882, 2.365, 10.554], [8.183, 1.708, 10.729], [5.194, 0.178, 8.23], [0.514, 9.245, 5.566], [6.644, 5.122, 7.173], [0.252, 3.848, 5.674], [9.777, 5.136, 5.912], [2.434, 2.939, 11.964], [4.094, 3.568, 15.676], [8.309, 4.967, 5.191], [2.494, 9.107, 17.58], [5.862, 7.666, 21.632], [5.863, 4.947, 21.447], [2.366, 6.202, 23.029], [2.364, 4.948, 21.447], [5.557, 1.189, 16.048], [7.855, 7.763, 18.14], [5.86, 0.946, 23.021], [10.004, 6.014, 15.603], [4.11, -0.347, 23.385], [4.069, 8.917, 19.78], [7.611, 8.784, 21.918], [0.612, 3.539, 21.935], [2.36, 2.421, 21.639], [3.955, 7.733, 18.007], [7.609, 2.094, 23.455], [9.359, 0.946, 23.023], [9.362, 2.425, 21.642], [7.364, 4.229, 16.17], [3.887, 2.074, 16.993], [5.887, 8.858, 17.818], [7.611, 7.348, 23.451], [2.356, -0.302, 21.434], [9.366, 4.952, 21.454], [9.359, -0.301, 21.434], [2.364, 7.668, 21.631], [9.693, 6.743, 18.578], [0.61, 2.093, 23.456], [5.86, -0.305, 21.433], [5.554, 3.289, 17.829], [4.112, 3.536, 21.928], [2.323, -0.023, 19.199], [0.72, 9.1, 19.613], [5.872, 4.495, 19.367], [4.114, 7.35, 23.45], [2.541, 4.894, 19.256], [9.178, 4.941, 19.253], [0.608, 2.541, 17.956], [7.275, 5.935, 18.821], [4.068, 3.744, 19.943], [5.863, 6.2, 23.03], [7.62, 7.531, 16.211], [4.507, 5.846, 18.566], [4.247, 0.884, 18.837], [7.609, -0.348, 23.39], [4.115, 4.905, 23.402], [4.594, 7.294, 16.2], [9.337, 9.156, 17.827], [9.489, 1.357, 17.68], [4.113, 8.785, 21.914], [7.68, 3.633, 19.826], [2.099, 6.662, 18.368], [7.613, 4.905, 23.408], [8.392, -0.602, 15.028], [9.363, 7.671, 21.64], [7.603, 8.963, 19.83], [9.334, 0.089, 19.224], [5.862, 2.42, 21.636], [0.62, 4.906, 23.411], [2.359, 0.946, 23.022], [0.873, 8.959, 13.001], [5.821, -0.274, 19.342], [9.227, 4.287, 15.472], [0.601, 4.026, 19.67], [0.614, 8.786, 21.916], [0.607, -0.348, 23.391], [9.365, 6.203, 23.036], [0.627, 8.017, 17.771], [7.612, 3.539, 21.933], [0.578, 8.424, 15.824], [4.11, 2.094, 23.451], [0.617, 7.349, 23.45], [2.064, 1.144, 17.528], [4.994, 9.073, 12.15], [2.469, 3.606, 17.828], [0.639, 1.192, 19.592], [5.099, 2.592, 14.038], [5.37, 5.152, 16.255], [2.798, 1.34, 15.084], [8.171, 5.219, 13.7], [4.211, 9.359, 14.153], [8.63, 2.108, 15.155], [9.539, 3.967, 17.572], [1.408, 2.505, 13.169], [7.363, 0.889, 18.964], [2.084, 9.577, 14.751], [9.239, 7.77, 14.71], [5.983, 8.905, 15.426], [0.516, 5.088, 9.688], [5.572, 4.943, 14.093], [7.401, 2.144, 17.059], [8.135, 3.949, 11.77]]}, "notes_on_the_results": {"known_limit": "Where our DFT code holds a lanthanide's 4f shell in the core, it uses pslibrary's PAW files with an added f projector. That projector was set by agreement with VASP, so a repeat in VASP isn't wholly independent. "}, "run_times": ["melt and quench of 2 cells with the learned potential PET-MAD, 64 runs (164 atoms): 2,412 to 5,199 s each on 4 vCPUs (AMD EPYC, Intel Xeon).", "r²SCAN relaxation in our DFT code, 128 runs (164 atoms): 117 to 1,041 s each on 16 vCPUs (AMD EPYC, Intel Xeon).", "HSE06 single point in our DFT code, 4 runs (164 atoms): 493 to 879 s each on 16 vCPUs (AMD EPYC, Intel Xeon)."]}